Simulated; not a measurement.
{"formula": "Ca2Si", "space_group": "Fm-3m", "property": "effective masses", "method": {"name": "r²SCAN without spin–orbit coupling or phonons, as the bare bands' conductivity masses, averaged over each edge's carriers at 300 K", "program": "The DFT code and BoltzTraP2 26.3.1", "known_error": "In our tests against HSE06 with spin–orbit coupling, r²SCAN's mean masses were 8% off for the electrons of 12 semiconductors and 13% off for the holes of nine, which were mostly too light."}, "notes": ["The distance to the next band is the least at one k-point, among the states within 0.1 eV of the edge.", "Coordinates of k are in the reciprocal axes of the conventional cell."], "caution": "Some of these results are doubtful; see the notes after them.", "structure": {"cell": {"a": 7.16}, "sites": [["Ca", "8c", 0.25, 0.25, 0.25], ["Si", "4a", 0, 0, 0]], "relaxed_in": "r²SCAN", "starting_structure": "a calculated one from the Materials Project"}, "values": {"electron_mass_mₑ": 0.49, "electron_density_of_states_mass_mₑ": 0.96, "effective_density_of_conduction_states_at_300_K_per_cm3": 2.4e+19, "conduction_bottom_at": "X", "distance_to_the_next_conduction_band_eV": 1.34, "hole_mass_mₑ": 2.1, "hole_density_of_states_mass_mₑ": 20, "effective_density_of_valence_states_at_300_K_per_cm3": 2.2e+21, "valence_top_at": "near k = (1, 0.25, 0.25)", "distance_to_the_next_valence_band_eV": 0.0}, "ground_state": {"method": "r²SCAN", "program": "dft", "energy_above_hull_meV_per_atom": 0, "magnetic_order": "none"}, "notes_on_the_results": {"notes": ["The valence band comes within 0.02 eV of its top at X too.", "HSE06 puts the valence top near k = (0.67, 0.67, 0), so the holes' masses may differ from these.", "The remaining notes are on the crystal's structure and ground state.", "At its size, the gap in r²SCAN is typically 20 to 40% too narrow, by our tests, and can be under half the real one."]}, "run_times": {"this_property": ["r²SCAN single point with band energies, 7 runs (3 atoms, 6×6×6 k-mesh): from 4 s (bands at 1 k-point) to 8 s (bands at 320 k-points) on 4 vCPUs (AMD EPYC), summing to 43 s.", "BoltzTraP2, band interpolation and Boltzmann transport (3 atoms, 4 bands, 580 irreducible k-points): 21 s on 4 vCPUs (Intel Xeon).", "Together these used 4.3 vCPU-minutes."]}}